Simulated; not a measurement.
{"formula": "Zr2ZnB2", "space_group": "Cmmm", "property": "Bader charges", "method": {"name": "r²SCAN, with Bader's analysis of the density", "program": "our DFT code", "known_error": "In our tests on over 100 crystals, our DFT code's and VASP's mean charges of an element differed by 0.01 e in the median, and by about 0.3 e at most, in perchlorates, where our DFT code's match a calculation with all the electrons."}, "notes": ["A Bader charge is not an oxidation state: in a salt it's usually smaller, and in an alloy it also counts how the atoms share the space.", "Our own script averages the atoms' charges, and gives any maximum of the density on a bond between two like atoms of a non-metal or metalloid to those atoms.", "Electrons between the atoms, as in an electride, count as an atom's unless the density has a maximum there."], "structure": {"cell": {"a": 3.172, "b": 12.335, "c": 3.468}, "sites": [["Zr", "4i", 0, 0.1383, 0], ["Zn", "2c", 0.5, 0, 0.5], ["B", "4j", 0, 0.2823, 0.5]], "relaxed_in": "r²SCAN", "starting_structure": "a calculated one from the Open Quantum Materials Database"}, "values": {"mean_charges_e": {"Zr": 1.51, "Zn": -0.83, "B": -1.1}, "mean_basin_volumes_Å3": {"Zr": 13.6, "Zn": 18.7, "B": 11.0}}, "ground_state": {"method": "r²SCAN", "program": "our DFT code", "energy_above_hull_meV_per_atom": 6, "magnetic_order": "none"}, "run_times": {"this_property": ["Our DFT code, r²SCAN single point with Bader charges (5 atoms, 1,280 k-points): 20 s on 4 vCPUs (AMD EPYC)."]}}